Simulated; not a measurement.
{"material": "amorphous B₅₅C₃₃N₁₂ at 3.109 g/cm³", "family": "covalent amorphous films", "design": {"base": "B", "second": "C", "second_percent": 33, "third": "N", "third_percent": 12, "fourth": null, "fourth_percent": 0, "packing": 103}, "nominal_atomic_percent": {"B": 55.0, "C": 33.0, "N": 12.0}, "method": "One cell of this glass, which learned potentials quenched from the melt and DFT then relaxed. One cell's values scatter about the glass's. Springs hindered gas molecules from forming while it was hot, and where there is Si they also hinder any O from bonding to C or H. The density is an input. So fast a quench leaves far more dangling bonds than a real film has, and the composition may really crystallise or unmix. VASP then calculated the cells in r²SCAN+rVV10 at one k-point, without spin. A cell counts as relaxed if no force is over 0.15 eV/Å. A learned potential proposes how the ions follow a strain or a field, and directions in which it slides are pinned. That can leave one cell's modulus a fifth too high. The moduli are Voigt's averages, an upper bound. Neighbours are counted within 0.4 Å of the sum of their covalent radii but not across four-membered rings, and their means are over the atoms other than hydrogen. The mean bond length averages each kind of bond's median, and leaves out bonds to hydrogen. The formation energy is from the elements' crystals and molecules, whose runs had their own cutoff and k-meshes, with no correction. The electrons' responses are plain r²SCAN's. The spectrum is of independent electrons on a finer mesh, with the empty bands raised by HSE06's shift. The index is at 633 nm, from ε∞ in a finite field, with that spectrum's dispersion. A defect's absorption can pull a cell's index below √ε∞.", "check_against_measurements": {"summary": "Against measurements on deposited films, at their measured densities, this method's mean error, and its root-mean-square error in a change, were: Young's modulus 15% high and 31% (9 cases, and 4 with no value); index 31% high and 76% (10 cases, and 7 with no value); dielectric constant κ 4% low and 23% (13 cases, and 1 with no value). Over amorphous materials of all sorts, they were 1% high and 2% for 50 bond lengths, and 1% high and 13% for 53 coordination numbers. The index did no better than predicting no change. No formation energy or thermal conductivity was compared.", "properties": {"Young's modulus": {"bar": "missed, with an error in a change of 31%, against a bar of 22% and 143% for predicting no change", "least_change_taken_as_resolved": "37%"}, "dielectric constant κ": {"bar": "missed, with an error in a change of 23%, against a bar of 15% and 40% for predicting no change", "least_change_taken_as_resolved": "27%"}, "mean bond length": {"bar": "missed, with an error in a change of 2.7% among films, against a bar of 2% and 22% for predicting no change", "least_change_taken_as_resolved": "4%"}, "mean coordination number": {"bar": "missed, with an error in a change of 13% (15% among films), against a bar of 10% and 69% for predicting no change", "least_change_taken_as_resolved": "17%"}}, "failed": {"refractive index": "an error in a change of 76%, against a bar of 3.5% and 18% for predicting no change"}}, "atoms_in_the_cell": {"B": 54, "C": 32, "N": 12}, "density_g_per_cm3": 3.109, "youngs_modulus_gpa": 562.232, "mean_coordination": 4.531, "mean_bond_length_angstrom": 1.609, "formation_energy_ev_per_atom": 0.194, "pressure_gpa": 35.048, "static_dielectric_constant": 12.98, "refractive_index": 3.365, "bulk_modulus_gpa": 367.48, "shear_modulus_gpa": 225.795, "electronic_dielectric_constant": 10.731, "hse06_gap_between_levels_at_gamma_ev": 1.551, "failures": [], "structure_from_the_learned_potential": {"cubic_cell_side_angstrom": 8.466, "positions_angstrom": {"B": [[5.443, 7.926, 6.246], [8.22, 7.354, 6.381], [7.517, 1.36, 0.293], [6.549, 4.228, 7.109], [1.168, 1.401, 6.09], [3.941, 4.231, 7.18], [6.404, 3.968, 5.393], [7.925, 6.101, 1.153], [3.288, 6.285, 0.23], [4.984, 2.33, 3.73], [2.508, 6.951, 3.856], [2.481, 4.502, 2.77], [8.312, 7.004, 3.397], [1.052, 8.159, 5.445], [0.455, 5.288, 5.383], [2.972, 1.946, 7.87], [6.522, 5.598, 6.123], [8.053, 0.55, 5.697], [7.467, 2.829, 2.267], [1.667, 3.468, 3.861], [8.154, 2.646, 7.638], [6.89, 8.235, 8.266], [1.731, 5.895, 1.857], [5.22, 3.208, 6.422], [7.439, 1.068, 2.014], [6.892, 1.233, 7.207], [4.745, 6.986, 4.99], [0.701, 4.587, 2.73], [5.599, 5.039, 0.504], [6.453, 8.398, 2.733], [1.659, 3.636, 6.461], [1.616, 1.686, 1.731], [3.286, 2.13, 1.725], [2.053, 8.432, 1.688], [7.851, 2.947, 5.142], [0.818, 1.657, 0.119], [5.311, 2.367, 0.12], [7.396, 3.977, 3.883], [1.272, 5.849, 7.633], [4.307, 4.382, 1.859], [3.06, 5.524, 5.936], [6.058, 8.252, 4.658], [8.358, 1.729, 3.325], [5.918, 4.922, 4.015], [4.155, 0.176, 0.583], [0.252, 0.365, 1.146], [2.544, 1.202, 3.768], [4.672, 6.676, 2.46], [2.009, 7.949, 7.621], [3.132, 0.797, 6.263], [5.062, 6.507, 8.322], [6.498, 4.185, 2.582], [4.885, 3.759, 4.64], [5.274, 1.139, 2.424]], "C": [[6.359, 2.055, 1.334], [5.47, 1.777, 6.935], [2.845, 7.799, 0.513], [0.129, 3.675, 1.583], [5.486, 7.901, 0.36], [2.495, 7.849, 6.074], [3.696, 4.02, 5.477], [2.23, 3.888, 0.441], [1.118, 2.975, 0.844], [5.143, 8.092, 1.852], [3.213, 6.911, 5.175], [0.569, 7.166, 7.696], [8.169, 7.467, 0.394], [2.721, 3.422, 7.62], [2.53, 3.179, 5.201], [5.271, 6.387, 6.616], [5.563, 6.378, 3.746], [3.988, 5.839, 7.21], [6.967, 8.272, 6.615], [4.452, 5.769, 1.232], [6.81, 7.256, 3.7], [6.062, 1.232, 4.066], [1.792, 1.054, 7.516], [1.001, 7.78, 3.973], [5.292, 3.855, 8.003], [5.088, 3.867, 3.065], [4.639, 0.721, 6.597], [1.966, 5.349, 0.425], [7.933, 4.595, 0.644], [7.491, 1.47, 4.552], [0.395, 2.734, 6.292], [0.336, 4.247, 4.26]], "N": [[2.523, 1.688, 5.207], [3.852, 1.652, 3.017], [2.173, 8.274, 3.207], [7.713, 4.001, 7.912], [6.744, 5.082, 1.389], [7.803, 6.076, 5.79], [1.573, 5.215, 6.316], [0.335, 6.064, 2.365], [3.113, 3.654, 1.622], [1.342, 2.041, 3.201], [3.986, 1.674, 0.471], [2.826, 5.957, 2.872]]}}, "structure_relaxed_by_dft": {"cubic_cell_side_angstrom": 8.466, "positions_angstrom": {"B": [[5.486, 7.917, 6.174], [8.203, 7.344, 6.354], [7.551, 1.424, 0.225], [6.523, 4.162, 7.224], [1.118, 1.395, 6.124], [4.012, 4.217, 7.204], [6.394, 3.937, 5.45], [7.916, 6.12, 1.209], [3.264, 6.25, 0.306], [4.927, 2.226, 3.568], [2.55, 6.938, 3.758], [2.505, 4.41, 2.839], [8.388, 7.013, 3.397], [1.028, 8.108, 5.43], [0.416, 5.274, 5.399], [2.975, 1.962, 7.911], [6.51, 5.558, 6.06], [8.082, 0.535, 5.672], [7.466, 2.865, 2.23], [1.649, 3.426, 3.866], [8.262, 2.807, 7.705], [6.878, 8.26, 8.237], [1.743, 5.988, 1.772], [5.102, 2.951, 6.114], [7.457, 1.151, 1.996], [6.909, 1.196, 7.205], [4.789, 6.988, 4.961], [0.655, 4.587, 2.789], [5.564, 5.016, 0.625], [6.662, 8.191, 2.462], [1.729, 3.685, 6.443], [1.559, 1.693, 1.752], [3.254, 2.104, 1.776], [2.009, 0.002, 1.7], [7.869, 2.969, 5.175], [0.837, 1.631, 0.092], [5.29, 2.393, 0.075], [7.367, 3.974, 3.934], [1.158, 5.787, 7.674], [4.267, 4.407, 1.889], [2.793, 6.145, 6.205], [6.105, 8.279, 4.589], [8.354, 1.697, 3.373], [5.97, 4.955, 3.999], [4.103, 0.196, 0.596], [0.179, 0.372, 1.127], [2.516, 1.187, 3.792], [4.905, 6.786, 2.39], [1.937, 7.923, 7.703], [3.089, 0.703, 6.328], [4.98, 6.542, 8.245], [6.466, 4.166, 2.6], [4.87, 3.885, 4.624], [5.804, 1.099, 2.358]], "C": [[6.407, 2.123, 1.267], [5.481, 1.738, 6.983], [2.783, 7.755, 0.567], [0.136, 3.702, 1.602], [5.43, 7.945, 0.247], [2.452, 7.772, 6.064], [3.852, 3.582, 5.549], [2.239, 3.875, 0.44], [1.098, 2.98, 0.807], [5.216, 8.163, 1.798], [3.284, 6.954, 5.04], [0.529, 7.141, 7.698], [8.094, 7.463, 0.4], [2.757, 3.421, 7.614], [2.545, 3.094, 5.21], [5.295, 6.348, 6.628], [5.624, 6.423, 3.722], [3.949, 5.805, 7.151], [6.983, 8.263, 6.594], [4.463, 5.849, 1.267], [6.904, 7.295, 3.659], [6.004, 1.297, 4.095], [1.817, 1.018, 7.527], [1.003, 7.828, 3.956], [5.286, 3.903, 8.104], [5.046, 3.862, 3.094], [4.633, 0.639, 6.674], [1.962, 5.32, 0.404], [7.921, 4.66, 0.715], [7.463, 1.497, 4.562], [0.417, 2.782, 6.332], [0.332, 4.223, 4.276]], "N": [[2.445, 1.595, 5.249], [3.693, 1.717, 3.106], [2.184, 8.259, 3.18], [7.779, 4.171, 7.895], [6.734, 5.094, 1.452], [7.764, 6.066, 5.752], [1.544, 5.252, 6.323], [0.373, 6.081, 2.365], [3.103, 3.65, 1.624], [1.29, 2.031, 3.22], [3.973, 1.679, 0.513], [2.716, 5.84, 2.863]]}}, "run_times": ["melt and quenches on learned NEPs in LAMMPS, and an anneal on PET-MAD-S 1.6, 6 runs (98 to 102 atoms): 6,152 to 7,848 s each on 4 vCPUs (AMD EPYC).", "r²SCAN+rVV10 relaxation in VASP, 6 runs (98 to 102 atoms): 360 to 1,464 s each on 16 vCPUs (AMD EPYC, Intel Xeon).", "r²SCAN response to a field in VASP, 4 runs (98 to 102 atoms): 312 to 875 s each on 16 vCPUs (AMD EPYC, Intel Xeon).", "r²SCAN+rVV10 force constants in VASP, 3 runs (98 to 102 atoms): 345 to 919 s each on 16 vCPUs (Intel Xeon).", "r²SCAN+rVV10 elastic constants in VASP, 6 runs (98 to 102 atoms): 492 to 1,075 s each on 16 vCPUs (AMD EPYC, Intel Xeon).", "HSE06 levels in VASP, 4 runs (98 to 102 atoms): 47 to 68 s each on 16 vCPUs (AMD EPYC).", "r²SCAN optical spectrum in VASP, 4 runs (98 to 102 atoms): 104 to 230 s each on 16 vCPUs (AMD EPYC, Intel Xeon).", "r²SCAN+rVV10 force constants in VASP, with no result: 274 s on 16 vCPUs (Intel Xeon)."]}